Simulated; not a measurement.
{"material": "amorphous Al₇₀Mg₃₀ oxynitride with 9% N", "family": "amorphous high-κ oxides", "design": {"base": "Al", "second": "Mg", "second_percent": 30, "third": null, "third_percent": 0, "fourth": null, "fourth_percent": 0, "nitrogen": 9}, "nominal_atomic_percent": {"Al": 30.54, "Mg": 13.09, "N": 5.07, "O": 51.29}, "method": "One cell of this glass, which learned potentials quenched from the melt and DFT then relaxed. One cell's values scatter about the glass's. Springs kept the hot anions from pairing. So fast a quench leaves more disorder than a real glass has, and the composition may really crystallise or unmix. VASP then calculated the cells in r²SCAN+rVV10 at one k-point, without spin. A cell counts as relaxed if no force is over 0.15 eV/Å. A learned potential proposes how the ions follow a strain or a field, and directions in which it slides are pinned. That can leave one cell's modulus a fifth too high. The moduli are Voigt's averages, an upper bound. Neighbours are counted within 1.32 times the cation's usual distance to its three nearest anions, and their means are over the cations. The mean bond length averages each kind of bond's median. The formation energy is from the elements' crystals and molecules, whose runs had their own cutoff and k-meshes, with no correction. The electrons' responses are plain r²SCAN's. The spectrum is of independent electrons on a finer mesh, with the empty bands raised by HSE06's shift. Tauc's line is fitted where α is 30,000 to 200,000 per cm, and no gap is given where it ends well below the cells' lowest transitions. The index is at 633 nm, from ε∞ in a finite field, with that spectrum's dispersion.", "check_against_measurements": {"summary": "Against measurements on dense films and bulk glasses of oxides and oxynitrides, this method's mean error, and its root-mean-square error in a change, were: density 1% low and 5% (45 cases); Young's modulus 18% low and 21% (29 cases); index 1% high and 3% (34 cases); dielectric constant κ 3% low and 37% (76 cases); Tauc gap 13% low and 23% (31 cases, and 1 with no value). Over amorphous materials of all sorts, they were 1% high and 2% for 50 bond lengths, and 1% high and 13% for 53 coordination numbers. No formation energy or thermal conductivity was compared.", "properties": {"density": {"bar": "met", "least_change_taken_as_resolved": "12%"}, "Young's modulus": {"bar": "missed, with an error in a change of 21% (23% among films), against a bar of 11% and 64% for predicting no change", "least_change_taken_as_resolved": "26%"}, "refractive index": {"bar": "missed, with an error in a change of 4.1% among films, against a bar of 3.5% and 19% for predicting no change", "least_change_taken_as_resolved": "7%"}, "dielectric constant κ": {"bar": "missed, with an error in a change of 37% (45% among films), against a bar of 15% and 90% for predicting no change", "least_change_taken_as_resolved": "57%"}, "Tauc gap": {"bar": "missed, with an error in a change of 23%, against a bar of 9% and 39% for predicting no change", "least_change_taken_as_resolved": "26%"}, "mean bond length": {"bar": "missed, with an error in a change of 2.7% among films, against a bar of 2% and 22% for predicting no change", "least_change_taken_as_resolved": "4%"}, "mean coordination number": {"bar": "missed, with an error in a change of 13% (15% among films), against a bar of 10% and 69% for predicting no change", "least_change_taken_as_resolved": "17%"}}}, "atoms_in_the_cell": {"Al": 29, "Mg": 13, "N": 5, "O": 49}, "density_g_per_cm3": 3.029, "youngs_modulus_gpa": 153.395, "mean_coordination": 4.381, "mean_bond_length_angstrom": 1.873, "formation_energy_ev_per_atom": -2.954, "static_dielectric_constant": 8.175, "refractive_index": 1.704, "tauc_gap_ev": 4.658, "bulk_modulus_gpa": 114.103, "shear_modulus_gpa": 60.111, "electronic_dielectric_constant": 2.851, "hse06_gap_between_levels_at_gamma_ev": 4.204, "failures": [], "structure_from_the_learned_potential": {"cubic_cell_side_angstrom": 10.246, "positions_angstrom": {"Al": [[3.472, 1.255, 9.433], [3.145, 1.5, 6.143], [3.646, 6.103, 1.796], [0.1, 8.97, 8.476], [9.437, 9.062, 3.564], [1.024, 2.036, 0.911], [6.727, 5.575, 0.621], [2.837, 7.936, 9.913], [7.593, 9.292, 7.972], [0.785, 1.657, 8.017], [2.026, 4.193, 6.979], [3.648, 3.14, 1.609], [8.951, 7.068, 6.182], [5.873, 7.724, 5.944], [1.546, 0.926, 3.426], [7.957, 4.281, 5.316], [4.484, 0.057, 4.46], [8.919, 1.267, 4.453], [9.163, 6.317, 3.068], [1.029, 5.178, 1.225], [0.839, 6.244, 8.561], [6.22, 3.027, 9.797], [5.364, 8.916, 9.977], [4.262, 5.907, 8.459], [8.076, 8.152, 0.484], [7.014, 1.019, 2.23], [8.09, 2.103, 7.287], [1.832, 6.056, 4.301], [5.7, 2.641, 3.983]], "Mg": [[8.615, 0.935, 9.96], [5.583, 0.552, 7.037], [5.326, 5.416, 3.766], [0.191, 3.482, 4.862], [6.987, 6.124, 8.044], [0.369, 9.23, 1.055], [1.214, 9.373, 5.722], [3.982, 0.319, 1.836], [2.49, 8.326, 3.264], [5.233, 3.511, 6.694], [9.524, 4.102, 9.512], [5.831, 7.969, 2.732], [8.507, 3.778, 2.159]], "N": [[2.492, 1.743, 1.993], [2.615, 0.362, 4.822], [4.847, 1.865, 5.471], [8.723, 2.665, 5.726], [8.78, 9.229, 9.365]], "O": [[6.564, 2.738, 8.038], [7.63, 0.475, 7.019], [7.913, 5.71, 2.007], [1.786, 1.885, 9.49], [9.384, 2.215, 8.567], [5.295, 6.548, 7.14], [10.221, 7.442, 7.472], [9.719, 10.003, 5.059], [2.772, 4.677, 1.149], [6.212, 4.156, 5.038], [9.149, 7.455, 4.456], [1.585, 4.732, 5.371], [0.717, 5.917, 2.808], [5.235, 9.327, 5.73], [1.687, 7.651, 4.922], [0.68, 4.591, 8.023], [10.06, 0.834, 0.904], [0.155, 3.606, 1.069], [8.144, 0.047, 3.19], [1.692, 2.459, 6.69], [7.457, 6.806, 9.801], [9.059, 4.733, 4.014], [4.238, 9.077, 3.079], [0.169, 5.952, 10.152], [0.751, 10.239, 7.496], [7.53, 7.932, 6.838], [0.151, 1.984, 3.654], [5.403, 0.998, 3.019], [2.612, 7.441, 1.352], [3.76, 1.038, 7.756], [5.573, 4.929, 9.44], [4.528, 7.422, 9.667], [3.843, 9.89, 0.013], [6.181, 7.052, 4.386], [4.809, 3.659, 2.804], [3.667, 4.422, 7.497], [7.646, 3.982, 0.195], [4.483, 2.473, 0.093], [0.926, 9.52, 2.886], [5.389, 6.193, 1.754], [3.415, 6.084, 3.54], [6.946, 1.495, 0.523], [5.986, 9.542, 8.541], [2.543, 6.597, 8.667], [8.266, 5.478, 6.614], [6.521, 8.895, 1.098], [1.297, 8.706, 9.685], [7.432, 2.478, 3.212], [9.168, 8.067, 1.93]]}}, "structure_relaxed_by_dft": {"cubic_cell_side_angstrom": 10.229, "positions_angstrom": {"Al": [[3.458, 1.249, 9.417], [3.15, 1.5, 6.132], [3.646, 6.097, 1.789], [0.1, 8.958, 8.46], [9.422, 9.051, 3.559], [1.013, 2.038, 0.913], [6.714, 5.56, 0.624], [2.83, 7.915, 9.893], [7.573, 9.269, 7.966], [0.78, 1.663, 8.0], [2.024, 4.187, 6.971], [3.641, 3.135, 1.599], [8.934, 7.056, 6.173], [5.868, 7.705, 5.935], [1.538, 0.928, 3.423], [7.949, 4.274, 5.311], [4.478, 0.061, 4.45], [8.894, 1.281, 4.433], [9.148, 6.311, 3.066], [1.026, 5.18, 1.222], [0.826, 6.231, 8.546], [6.196, 3.03, 9.78], [5.347, 8.893, 9.965], [4.252, 5.89, 8.453], [8.067, 8.126, 0.483], [6.997, 1.009, 2.219], [8.081, 2.103, 7.279], [1.829, 6.047, 4.298], [5.699, 2.635, 3.974]], "Mg": [[8.594, 0.935, 9.943], [5.575, 0.547, 7.025], [5.33, 5.405, 3.751], [0.193, 3.475, 4.863], [6.973, 6.111, 8.029], [0.369, 9.214, 1.052], [1.215, 9.375, 5.707], [3.974, 0.314, 1.834], [2.489, 8.305, 3.258], [5.229, 3.515, 6.676], [9.49, 4.103, 9.503], [5.835, 7.961, 2.74], [8.502, 3.771, 2.159]], "N": [[2.487, 1.737, 1.987], [2.617, 0.37, 4.807], [4.849, 1.863, 5.461], [8.712, 2.661, 5.717], [8.767, 9.208, 9.355]], "O": [[6.557, 2.747, 8.019], [7.621, 0.473, 7.027], [7.903, 5.704, 2.0], [1.773, 1.876, 9.476], [9.37, 2.216, 8.561], [5.284, 6.53, 7.129], [10.199, 7.429, 7.462], [9.716, 10.01, 5.036], [2.765, 4.673, 1.149], [6.209, 4.149, 5.02], [9.132, 7.45, 4.452], [1.593, 4.718, 5.358], [0.718, 5.913, 2.807], [5.237, 9.31, 5.712], [1.681, 7.643, 4.923], [0.665, 4.579, 8.002], [10.037, 0.831, 0.907], [0.151, 3.609, 1.061], [8.121, 0.041, 3.182], [1.693, 2.455, 6.677], [7.441, 6.787, 9.78], [9.045, 4.729, 4.008], [4.235, 9.057, 3.073], [0.157, 5.95, 10.136], [0.737, 0.001, 7.478], [7.516, 7.915, 6.83], [0.148, 1.996, 3.631], [5.394, 0.995, 3.018], [2.604, 7.431, 1.349], [3.755, 1.028, 7.744], [5.554, 4.912, 9.437], [4.517, 7.398, 9.654], [3.83, 9.871, 0.013], [6.189, 7.029, 4.381], [4.809, 3.65, 2.79], [3.665, 4.407, 7.488], [7.629, 3.97, 0.201], [4.47, 2.462, 0.088], [0.929, 9.504, 2.879], [5.388, 6.187, 1.756], [3.413, 6.076, 3.535], [6.926, 1.495, 0.518], [5.962, 9.506, 8.52], [2.533, 6.57, 8.652], [8.256, 5.465, 6.612], [6.513, 8.877, 1.094], [1.3, 8.697, 9.664], [7.426, 2.468, 3.203], [9.155, 8.051, 1.931]]}}, "run_times": ["melt and quench on the learned potential PET-MAD-S 1.6 (with VASP's single points, to correct its pressure), 6 runs (96 to 101 atoms): 2,847 to 3,233 s each on 4 vCPUs (Intel Xeon).", "r²SCAN+rVV10 relaxation in VASP, 6 runs (96 to 101 atoms): 191 to 394 s each on 16 vCPUs (AMD EPYC, Intel Xeon).", "r²SCAN response to a field in VASP, 4 runs (96 to 101 atoms): 469 to 969 s each on 16 vCPUs (AMD EPYC).", "r²SCAN+rVV10 force constants in VASP, 4 runs (96 to 101 atoms): 350 to 807 s each on 16 vCPUs (AMD EPYC).", "r²SCAN+rVV10 elastic constants in VASP, 6 runs (96 to 101 atoms): 517 to 933 s each on 16 vCPUs (AMD EPYC, Intel Xeon).", "HSE06 levels in VASP, 4 runs (96 to 101 atoms): 77 to 147 s each on 16 vCPUs (AMD EPYC, Intel Xeon).", "r²SCAN optical spectrum in VASP, 4 runs (96 to 101 atoms): 328 to 590 s each on 16 vCPUs (AMD EPYC, Intel Xeon)."]}